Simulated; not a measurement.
{"formula": "Rb2TiSi3O9", "space_group": "P6_3/m", "property": "phonon spectrum", "method": {"name": "harmonic phonons by finite displacements in r²SCAN", "program": "The DFT code for the forces and phonopy 4.13 for the interpolation, with our own scripts for the force constants and sums", "known_error": "In our tests of r²SCAN on insulators without moments, the highest optical frequency at Γ, without any longitudinal shift, was typically 1.3% from the measured one (91 crystals) and the entropy at 298 K 1.2% (62), with nine in ten within about 6 and 4%, but one soft polar mode was 30% too low."}, "notes": ["The force constants are from frozen waves at 4 distinct wavevectors, on a superlattice that is at least 13 Å across.", "The LO–TO splitting is from Born charges and ε∞ found by perturbation theory with r²SCAN.", "The sums over the modes are given whether or not the crystal survives to each temperature, and leave out anharmonicity and thermal expansion.", "An instability between the calculated wavevectors could be missed, as could a weak one to a uniform strain.", "The Debye temperature is that of a Debye spectrum with the same mean frequency, and can lie far from the usual one, which rests on the sound waves.", "The dispersion's lines are in the reciprocal axes of the conventional cell, and run from Γ up to the wave that doubles the primitive cell. A point with * is interpolated, which is least sure for the lowest branches, and can make a real mode imaginary. At ζ = 0 the longitudinal modes have their shift for that direction.", "The remaining notes are on the crystal's structure and ground state.", "In a wide-gap oxide of Ti, V, Nb, Ta, Mo or W, the gap in r²SCAN is typically 0 to 15% below the measured edge of absorption, by our tests."], "structure": {"cell": {"a": 6.905, "c": 9.99}, "sites": [["Rb", "4f", "1/3", "2/3", 0.0586], ["Ti", "2b", 0, 0, 0], ["Si", "6h", 0.3783, 0.1371, 0.25], ["O", "6h", 0.4962, 0.4117, 0.25], ["O", "12i", 0.0344, 0.788, 0.613]], "relaxed_in": "r²SCAN", "starting_structure": "a measured one from the Crystallography Open Database"}, "values": {"has_imaginary_modes": false, "highest_frequency_cm-1": 1168, "optical_frequencies_at_gamma_cm-1": [71, 71, 76, 81, 81, 85, 85, 90, 94, 98, 98, 98, 108, 108, 149, 150, 150, 162, 162, 175, 185, 187, 198, 198, 220, 220, 220, 220, 247, 247, 270, 281, 281, 302, 342, 342, 343, 350, 353, 360, 360, 362, 362, 363, 363, 374, 374, 384, 384, 422, 422, 455, 455, 463, 489, 508, 508, 538, 538, 558, 565, 575, 594, 623, 647, 720, 720, 721, 721, 920, 920, 920, 920, 937, 939, 960, 977, 977, 981, 981, 1008, 1008, 1013, 1013, 1015, 1070, 1168], "frequencies_at_zone_boundary_cm-1": {"M": [50, 60, 68, 70, 71, 73, 76, 79, 82, 83, 87, 90, 91, 98, 98, 112, 112, 124, 141, 144, 158, 177, 181, 182, 189, 194, 200, 215, 223, 232, 237, 248, 267, 268, 270, 277, 289, 295, 299, 313, 340, 341, 343, 364, 366, 368, 368, 374, 386, 388, 410, 426, 441, 460, 460, 480, 484, 507, 522, 533, 541, 544, 552, 554, 559, 591, 610, 626, 709, 714, 736, 737, 900, 918, 919, 938, 938, 958, 977, 979, 982, 986, 1001, 1013, 1014, 1025, 1029, 1040, 1081, 1147], "A": [59, 59, 59, 59, 77, 77, 82, 82, 82, 82, 90, 90, 109, 109, 109, 109, 129, 129, 143, 143, 143, 143, 194, 194, 201, 201, 209, 209, 209, 209, 242, 242, 242, 242, 308, 308, 308, 308, 341, 341, 358, 358, 358, 358, 367, 367, 386, 386, 386, 386, 398, 398, 433, 433, 433, 433, 474, 474, 527, 527, 527, 527, 562, 562, 586, 586, 637, 637, 720, 720, 720, 720, 920, 920, 920, 920, 938, 938, 979, 979, 979, 979, 1011, 1011, 1011, 1011, 1037, 1037, 1154, 1154], "L": [64, 64, 72, 72, 76, 76, 79, 79, 81, 81, 83, 83, 97, 97, 111, 111, 134, 134, 148, 148, 166, 166, 175, 175, 184, 184, 200, 200, 225, 225, 239, 239, 263, 263, 280, 280, 302, 302, 319, 319, 343, 343, 350, 350, 362, 362, 367, 367, 397, 397, 421, 421, 438, 438, 462, 462, 488, 488, 531, 531, 551, 551, 554, 554, 577, 577, 619, 619, 712, 712, 734, 734, 916, 916, 920, 920, 938, 938, 979, 979, 982, 982, 1012, 1012, 1023, 1023, 1030, 1030, 1123, 1123]}, "dispersion_cm-1": {"(ζ, 0, 0)": {"ζ = 0": [0, 0, 0, 71, 71, 76, 81, 81, 85, 85, 89, 94, 98, 98, 108, 108, 114, 149, 150, 150, 162, 162, 175, 185, 187, 198, 198, 220, 220, 220, 220, 247, 249, 269, 281, 281, 302, 342, 343, 347, 350, 353, 360, 360, 362, 362, 363, 374, 374, 384, 384, 420, 422, 422, 455, 463, 489, 492, 508, 508, 538, 538, 558, 565, 575, 594, 623, 647, 720, 720, 721, 756, 920, 920, 920, 937, 939, 960, 977, 977, 981, 981, 983, 1008, 1008, 1013, 1015, 1070, 1072, 1168], "ζ = 1/4*": [48, 50, 61, 70, 72, 76, 78, 79, 84, 85, 86, 88, 94, 99, 105, 113, 117, 118, 143, 158, 164, 165, 170, 176, 187, 193, 197, 212, 225, 238, 242, 246, 248, 270, 279, 288, 298, 299, 305, 331, 343, 346, 352, 358, 362, 367, 374, 381, 382, 384, 403, 421, 440, 448, 449, 473, 492, 496, 507, 518, 539, 542, 555, 561, 568, 592, 622, 629, 715, 719, 724, 749, 909, 918, 920, 938, 938, 959, 977, 978, 981, 984, 992, 1008, 1011, 1017, 1025, 1054, 1080, 1157], "ζ = 1/2": [50, 60, 68, 70, 71, 73, 76, 79, 82, 83, 87, 90, 91, 98, 98, 112, 112, 124, 141, 144, 158, 177, 181, 182, 189, 194, 200, 215, 223, 232, 237, 248, 267, 268, 270, 277, 289, 295, 299, 313, 340, 341, 343, 364, 366, 368, 368, 374, 386, 388, 410, 426, 441, 460, 460, 480, 484, 507, 522, 533, 541, 544, 552, 554, 559, 591, 610, 626, 709, 714, 736, 737, 900, 918, 919, 938, 938, 958, 977, 979, 982, 986, 1001, 1013, 1014, 1025, 1029, 1040, 1081, 1147]}, "(ζ, ζ, 0)": {"ζ = 0": [0, 0, 0, 71, 71, 76, 81, 81, 85, 85, 89, 94, 98, 98, 108, 108, 114, 149, 150, 150, 162, 162, 175, 185, 187, 198, 198, 220, 220, 220, 220, 247, 249, 269, 281, 281, 302, 342, 343, 347, 350, 353, 360, 360, 362, 362, 363, 374, 374, 384, 384, 420, 422, 422, 455, 463, 489, 492, 508, 508, 538, 538, 558, 565, 575, 594, 623, 647, 720, 720, 721, 756, 920, 920, 920, 937, 939, 960, 977, 977, 981, 981, 983, 1008, 1008, 1013, 1015, 1070, 1072, 1168], "ζ = 1/3*": [59, 59, 66, 69, 77, 77, 78, 78, 79, 82, 82, 90, 91, 91, 100, 113, 113, 132, 166, 167, 167, 170, 175, 175, 184, 185, 185, 205, 205, 245, 245, 257, 262, 262, 271, 272, 283, 300, 309, 309, 343, 343, 344, 346, 346, 375, 380, 380, 386, 386, 406, 428, 451, 451, 475, 485, 485, 511, 518, 518, 542, 543, 552, 552, 577, 577, 618, 618, 706, 720, 732, 732, 899, 916, 916, 938, 938, 958, 977, 977, 985, 985, 1013, 1013, 1016, 1024, 1032, 1032, 1076, 1145], "ζ = 1/2": [50, 60, 68, 70, 71, 73, 76, 79, 82, 83, 87, 90, 91, 98, 98, 112, 112, 124, 141, 144, 158, 177, 181, 182, 189, 194, 200, 215, 223, 232, 237, 248, 267, 268, 270, 277, 289, 295, 299, 313, 340, 341, 343, 364, 366, 368, 368, 374, 386, 388, 410, 426, 441, 460, 460, 480, 484, 507, 522, 533, 541, 544, 552, 554, 559, 591, 610, 626, 709, 714, 736, 737, 900, 918, 919, 938, 938, 958, 977, 979, 982, 986, 1001, 1013, 1014, 1025, 1029, 1040, 1081, 1147]}, "(0, 0, ζ)": {"ζ = 0": [0, 0, 0, 71, 71, 76, 81, 81, 85, 85, 89, 94, 98, 98, 103, 108, 108, 149, 150, 150, 162, 162, 175, 187, 191, 198, 198, 220, 220, 220, 220, 247, 247, 269, 281, 281, 342, 342, 343, 348, 353, 360, 360, 362, 362, 363, 363, 374, 374, 384, 384, 422, 422, 427, 455, 455, 463, 489, 508, 508, 538, 538, 558, 565, 577, 594, 623, 647, 720, 720, 721, 721, 920, 920, 920, 920, 937, 939, 977, 977, 981, 981, 1008, 1008, 1013, 1013, 1015, 1070, 1130, 1168], "ζ = 1/4*": [31, 31, 56, 69, 69, 77, 81, 81, 84, 84, 88, 93, 99, 99, 109, 121, 121, 135, 135, 143, 155, 155, 177, 192, 194, 206, 206, 216, 216, 227, 227, 242, 247, 247, 288, 288, 333, 333, 344, 345, 357, 357, 360, 360, 361, 364, 370, 381, 381, 386, 386, 420, 424, 424, 447, 447, 466, 484, 515, 515, 535, 535, 559, 564, 580, 591, 628, 644, 720, 720, 721, 721, 919, 919, 920, 920, 938, 939, 977, 977, 980, 980, 1009, 1009, 1012, 1012, 1021, 1058, 1139, 1165], "ζ = 1/2": [59, 59, 59, 59, 77, 77, 82, 82, 82, 82, 90, 90, 109, 109, 109, 109, 129, 129, 143, 143, 143, 143, 194, 194, 201, 201, 209, 209, 209, 209, 242, 242, 242, 242, 308, 308, 308, 308, 341, 341, 358, 358, 358, 358, 367, 367, 386, 386, 386, 386, 398, 398, 433, 433, 433, 433, 474, 474, 527, 527, 527, 527, 562, 562, 586, 586, 637, 637, 720, 720, 720, 720, 920, 920, 920, 920, 938, 938, 979, 979, 979, 979, 1011, 1011, 1011, 1011, 1037, 1037, 1154, 1154]}}, "density_of_states": {"bin_width_cm-1": 100, "percent_of_modes": [15, 14, 11, 15, 8, 9, 2, 4, 0, 11, 7, 2]}, "mean_frequency_cm-1": 447, "mean_frequency_by_element_cm-1": {"Rb": 83, "Ti": 323, "Si": 591, "O": 494}, "debye_temperature_of_the_mean_frequency_K": 858, "widest_gap_cm-1": 143, "branch_groups": [{"branches": 66, "range_cm-1": [0, 594], "kinetic_energy_percent": {"O": 59, "Rb": 18, "Si": 14}}, {"branches": 2, "range_cm-1": [610, 647], "kinetic_energy_percent": {"Si": 53, "O": 41}}, {"branches": 4, "range_cm-1": [706, 756], "kinetic_energy_percent": {"Si": 61, "O": 39}}, {"branches": 6, "range_cm-1": [899, 960], "kinetic_energy_percent": {"O": 72, "Si": 28}}, {"branches": 12, "range_cm-1": [976, 1168], "kinetic_energy_percent": {"O": 71, "Si": 29}}], "zero_point_energy_meV_per_atom": 83.1, "vibrational_free_energy_meV_per_atom": {"50 K": 83, "100 K": 81, "200 K": 71, "298 K": 55, "600 K": -28, "1000 K": -190}, "vibrational_entropy_J_per_K_mol_atoms": {"50 K": 1.8, "100 K": 5.7, "200 K": 13.0, "298 K": 19.1, "600 K": 32.9, "1000 K": 44.6}, "isochoric_heat_capacity_J_per_K_mol_atoms": {"50 K": 3.6, "100 K": 7.7, "200 K": 13.5, "298 K": 17.0, "600 K": 22.0, "1000 K": 23.7}, "isochoric_specific_heat_at_298_K_J_per_g_K": 0.572, "mean_on_site_force_constant_N_per_m": {"Rb": 39, "Ti": 364, "Si": 738, "O": 323}, "rms_displacement_along_one_axis_at_298_K_Å": {"Rb": 0.119, "Ti": 0.067, "Si": 0.066, "O": 0.098}, "rms_displacement_along_one_axis_at_0_K_Å": {"Rb": 0.05, "Ti": 0.038, "Si": 0.041, "O": 0.059}, "rms_displacement_by_axis_at_298_K_Å": {"Rb": {"c": 0.115, "perpendicular to c": 0.12}, "Ti": {"c": 0.061, "perpendicular to c": 0.07}, "Si": {"c": 0.069, "perpendicular to c": 0.065}, "O": {"c": 0.104, "perpendicular to c": 0.094}}}, "ground_state": {"method": "r²SCAN", "program": "dft", "energy_above_hull_meV_per_atom": 0, "magnetic_order": "none"}, "notes_on_the_results": {"notes": ["The optical frequencies at Γ are without the shift of the longitudinal modes, which takes none above the highest.", "The zone's boundary is listed only where a wave doubles the cell. The softest mode there has 68% of its kinetic energy on O, 16% on Ti and 11% on Rb. O moves furthest."]}, "run_times": {"this_property": ["r²SCAN single point (30 atoms, 48 k-points): 20 s on 4 vCPUs (AMD EPYC).", "r²SCAN single point, 76 runs: from 10 s (30 atoms, 48 k-points) to 52 s (60 atoms, 24 k-points) on 16 vCPUs, summing to 38 min.", "r²SCAN DFPT permittivity and Born charges with their ground state (30 atoms, 48 k-points, further k-points of its own for the field's response): 20 s on 16 vCPUs (AMD EPYC).", "phonopy, phonon spectrum and thermal properties from given force constants (30 atoms): 13 s on 4 vCPUs (AMD EPYC).", "phonopy, phonon density of states from given force constants (30 atoms): 6 s on 4 vCPUs (AMD EPYC).", "phonopy, phonon dispersion from given force constants (30 atoms): 2 s on 4 vCPUs (AMD EPYC).", "Together these used 10 vCPU-hours."]}}